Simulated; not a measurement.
{"formula": "La2AgZn", "space_group": "Pmm2", "property": "orbital make-up of the electronic states", "method": {"name": "r²SCAN, with Löwdin's projections of the states", "program": "our DFT code", "known_error": "In our tests on 61 crystals, our DFT code and VASP agreed within 0.05 eV on a centre and 1 point on a share nine times in ten, but another choice of orbitals often changes a share by 10 to 60% of itself, and typically moves a centre by 0.1 eV, or by 0.3 for an early metal's d and 0.7 for a metal's p."}, "notes": ["Our DFT code projects the states on free atoms' orbitals, made orthogonal by Löwdin's method, and our own script averages over energy, so counts and shares are approximate.", "A shell's centre is the mean energy of the middle 80% of its filled states, over all its element's atoms, and its marks are the means around their 10% and 90% points. Its count includes its share of the bonds, so a formally empty shell has one too.", "In our tests against measurement (in arXiv:1505.05245 and arXiv:2007.11150), r²SCAN put the d states of Zn and Cd 1.6 to 3.2 eV too high.", "Energies are from the Fermi level, and states are counted down to −12 eV, or −17 for La 5d and Zn 3d. A shell may have gaps between its marks, so its centre is a mean and needn't be a level. Weight in a distant band can pull a mark far out, and the centre too.", "Densities of states are of both spins, and are converged to about 5%, except beside narrow peaks and in dips. Those at the Fermi level are averaged over about 0.1 eV, so beside a steep edge they take in its tail.", "The rest of the states lies in shells that aren't named, such as most elements' outer s, or in no orbital, as between the atoms. Most metals' empty p shells aren't projected on, so their neighbours' counts and shares take in part of that weight.", "The d shell of La is wide enough to take in part of the neighbours' states, so its weight in the filled states and at the Fermi level can be too high.", "The f shell of La is empty in the free atom, so its count is mixed in from other states, and its weight in the filled states and at the Fermi level depends much on the projection."], "values": {"filled_shells": {"La 5d": {"electrons_per_atom": 2.5, "centre_eV": -1.6, "lower_mark_eV": -4.6, "upper_mark_eV": -0.3}, "La 4f": {"electrons_per_atom": 0.2, "centre_eV": -1.17, "lower_mark_eV": -4.7, "upper_mark_eV": -0.1}, "Ag 4d": {"electrons_per_atom": 9.7, "centre_eV": -5.11, "lower_mark_eV": -5.4, "upper_mark_eV": -4.8}, "Zn 3d": {"electrons_per_atom": 9.9, "centre_eV": -7.16, "lower_mark_eV": -7.2, "upper_mark_eV": -7.1}}, "states_at_the_fermi_level_per_eV_per_atom": 0.68, "mean_states_per_eV_per_atom_in_ranges_from_the_fermi_level": {"−1.5 to 0 eV": 0.76, "−0.3 to 0 eV": 0.74, "0 to 0.3 eV": 0.95, "0 to 1.5 eV": 1.09}, "shares_at_the_fermi_level_percent": {"La 5d": 70, "La 4f": 9, "Ag 4d": 2, "the rest": 19}, "states_at_the_fermi_level_per_eV_per_atom_of_its_element": {"La 5d": 0.94, "La 4f": 0.12, "Ag 4d": 0.062, "Zn 3d": 0.012}}, "structure": {"cell": {"a": 3.762, "b": 5.089, "c": 5.52}, "sites": [["La", "1a", 0, 0, 0], ["La", "1b", 0, 0.5, 0.4185], ["Ag", "1c", 0.5, 0, 0.5371], ["Zn", "1d", 0.5, 0.5, 0.8932]], "relaxed_in": "r²SCAN", "starting_structure": "a calculated one from the Alexandria database"}, "ground_state": {"method": "r²SCAN", "program": "our DFT code", "energy_above_hull_meV_per_atom": 7, "magnetic_order": "none"}, "notes_on_the_results": {"notes": ["Within 1.5 eV of the Fermi level the density of states, per eV and atom and averaged over about 0.1 eV, is highest (1.88) at +1.30 eV. Within 1.5 eV of the Fermi level it is lowest (0.34) at the lower end of that range."]}, "run_times": {"this_property": ["Our DFT code, r²SCAN single point with density of states (4 atoms, 490 k-points, 2,808-point k-mesh for the density of states): 96 s on 4 vCPUs (Intel Xeon)."]}}